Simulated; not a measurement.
{"what": "The passage of one Pd atom through monolayer 1H-MoS₂ with O in place of one S of the upper face.", "series": ["Metals through monolayer 1H-MoS₂ with O in place of one S of the upper face (the metal changes)", "Pd through openings in monolayer 1H-MoS₂ (the opening changes)", "Pd through sheets with O in place of one chalcogen of the upper face (the sheet changes)"], "method": "Plane-wave PAW DFT in our DFT code, with a smooth cutoff about 540 eV, Gaussian smearing of 0.01 eV, a dipole correction and a search for lower electronic states at each minimum and top. Structures, and every value that names no other method, are from r²SCAN+rVV10 on Γ alone, at its own lattice constant. The values of HSE06+rVV10, rev-vdW-DF2, RPBE are single points at those structures, and not their own minima or saddles. HSE06's rVV10 has our DFT code's own fitted damping. RPBE has no dispersion. Each value under energies includes the change that r²SCAN+rVV10 gave on a Γ-centred 3×3 k-mesh. The periodic cell is neutral, with one guest, and the sheet free-standing, with no substrate, metal film or field. Energies are static, with no zero-point or thermal terms, and with collinear spin and no spin–orbit coupling.", "search": "The learned potential PET-MAD-S 1.6 proposed the structures: it dropped the atom on up to ten spots of each face (or of one, where they're alike) and put it at 16 random places in the sheet, all within 2.4 Å of the defect's middle, and relaxed 14 ways through, of which 2 had their minima relaxed in DFT. The minima and tops given here were then relaxed in r²SCAN+rVV10, with every atom free and the cell fixed, the tops by a climbing elastic band. The atom was also dropped into the widest channel in r²SCAN+rVV10 itself. The path is the lowest over all those hops, which may be joined through copies by symmetry. Hops that looked far lower than the highest weren't climbed. No path was tried on which the atom stays behind in place of one of the sheet's, so a lower route may exist.", "lab_check": "The barriers are unchecked, as we found no measured one for a metal's passage through a known opening. Against related measurements, mostly on supported sheets or bulk crystals, r²SCAN+rVV10 missed two of our marks. Taking a top under the free atom's energy plus 0.3 eV as passable, it gave 4 of 5 reported outcomes (3 of them inferred with DFT's help), but not the only one that was blocked, Au at bilayer silica. For K on graphene it gave a binding 46% (0.46 eV) stronger, and a height just over 7% lower, than those on graphite, against marks of 25% and 7%. It met our marks on 6 bond lengths in graphene's holes (1.2% off on average; 4 are EXAFS fits of N-doped carbon powders) and on adatoms' sites and magnetism (5 of 6 right, but not Co's site).", "known_errors": "The search can miss a lower path or minimum. A second one, with other random starts and twice the effort, moved 5 of 58 random cases' barriers by over 0.1 eV: one down by 0.4 eV (53%), and four up by 8 to 14%. Another learned potential led DFT to a barrier over 0.1 eV lower in 2 of 27 (by 4 to 5%), and to such a deeper minimum in 1 of 28 (by 7% of its binding). Cells about twice as large moved 10 barriers by 0.05 eV on average (1.5% of their mean, but 45% of the smallest), and their binding energies by up to 7%, though the cases that depend most on the k-mesh weren't among them. In 4 cases VASP, on the same structures, differed by up to 0.02 eV in the barrier (at most 8%) and up to 0.13 eV in the binding energy (29% of that one).", "definitions": "A minimum counts if the guest has pulled none of the sheet's atoms from its place and lies within 3.2 Å of the defect's axis, or else only where no other was found. A landing is the lowest such one that an atom dropped from that side relaxed into, which can lie within the sheet, or at which the proposed paths stopped at over 2.1 Å from the middle on that side, if the way from there has the same top. A barrier is the path's top over that landing, so it leaves out the energy to get away again afterwards. The binding energy is the free atom's and the empty sheet's, less that of the deepest minimum that counts, which needn't lie on the path. A height is over the sheet's middle plane, as that lies about the atom. The solid metal is fcc Pd.", "doubts": ["Some of these results are doubtful; see the notes after them."], "empty_sheet": {"cell": "Mo27S53O1", "unstrained_lattice_constant_A": 3.172, "faces_are_alike": false, "widest_straight_channel_radius_to_the_nuclei_A": 1.78, "cell_moment_muB": {"r²SCAN+rVV10": 0.0, "HSE06+rVV10": 0.0, "rev-vdW-DF2": 0.0, "RPBE": 0.0}, "highest_filled_and_lowest_empty_level_from_the_upper_vacuum_eV": {"r²SCAN+rVV10": [-6.13, -4.46], "HSE06+rVV10": [-6.46, -4.34]}, "about": "This is the lowest form that was found from starts near the plain cut. One whose atoms have hopped to other sites could be lower.", "largest_move_as_the_opening_relaxed_A": 0.18}, "free_atom_moment_muB": {"r²SCAN+rVV10": 0.0, "HSE06+rVV10": 0.0, "rev-vdW-DF2": 0.0, "RPBE": 0.0}, "energies": {"barrier_from_above_eV": {"r²SCAN+rVV10": 5.16, "HSE06+rVV10": 4.83, "rev-vdW-DF2": 5.11, "RPBE": 5.58}, "barrier_from_below_eV": {"r²SCAN+rVV10": 5.41, "HSE06+rVV10": 5.04, "rev-vdW-DF2": 5.35, "RPBE": 5.8}, "binding_energy_eV": {"r²SCAN+rVV10": 2.66, "HSE06+rVV10": 2.15, "rev-vdW-DF2": 2.35, "RPBE": 1.55}, "top_over_the_free_atom_eV": {"r²SCAN+rVV10": 2.75, "HSE06+rVV10": 2.89, "rev-vdW-DF2": 2.99, "RPBE": 4.25}, "deepest_minimum_over_the_solid_metal_eV": {"r²SCAN+rVV10": 1.78}, "top_over_the_solid_metal_eV": {"r²SCAN+rVV10": 7.19}, "deepest_minimum_over_an_adatom_on_the_perfect_sheet_eV": {"r²SCAN+rVV10": -0.01, "HSE06+rVV10": 0.0, "rev-vdW-DF2": -0.01, "RPBE": -0.02}, "top_over_an_adatom_on_the_perfect_sheet_eV": {"r²SCAN+rVV10": 5.4, "HSE06+rVV10": 5.04, "rev-vdW-DF2": 5.34, "RPBE": 5.78}}, "agreement": {"barrier_from_above": "The 4 functionals span 0.75 eV (15% of r²SCAN+rVV10's value), and agree on the sign.", "binding_energy": "The 4 functionals span 1.11 eV (42% of r²SCAN+rVV10's value), and agree on the sign.", "top_over_the_free_atom": "The 4 functionals span 1.50 eV (55% of r²SCAN+rVV10's value), and agree on the sign."}, "rates": {"about": "log₁₀ of the passages a second of an atom at the upper landing, by Arrhenius's law with an assumed, and not calculated, attempt frequency of 10¹³ per second. It leaves out getting away on the far side, and the atom's leaving by easier ways.", "at_100_C": {"r²SCAN+rVV10": -56.7, "HSE06+rVV10": -52.2, "rev-vdW-DF2": -56.0, "RPBE": -62.4, "spread_in_decades": 10.1}, "at_400_C": {"r²SCAN+rVV10": -25.6, "HSE06+rVV10": -23.2, "rev-vdW-DF2": -25.3, "RPBE": -28.8, "spread_in_decades": 5.6}}, "landing_from_above": {"height_A": 2.85, "nearest_neighbours_A": {"S": [2.25, 2.25], "Mo": [2.85]}, "guest_hirshfeld_moment_muB": 0.0, "guest_bader_charge_e": 0.24, "largest_move_of_a_sheet_atom_A": 0.15, "cell_moment_muB": {"r²SCAN+rVV10": 0.0, "HSE06+rVV10": 0.0, "rev-vdW-DF2": 0.0, "RPBE": 0.0}, "highest_filled_and_lowest_empty_level_from_the_upper_vacuum_eV": {"r²SCAN+rVV10": [-5.69, -4.26], "HSE06+rVV10": [-6.06, -4.16]}}, "landing_from_below": {"height_A": -2.84, "nearest_neighbours_A": {"S": [2.31, 2.32, 2.32], "Mo": [2.8]}, "guest_hirshfeld_moment_muB": 0.0, "guest_bader_charge_e": 0.23, "largest_move_of_a_sheet_atom_A": 0.15, "cell_moment_muB": {"r²SCAN+rVV10": 0.0, "HSE06+rVV10": 0.0, "rev-vdW-DF2": 0.0, "RPBE": 0.0}, "highest_filled_and_lowest_empty_level_from_the_upper_vacuum_eV": {"r²SCAN+rVV10": [-5.99, -4.47], "HSE06+rVV10": [-6.32, -4.34]}}, "top_of_the_path": {"height_A": -0.26, "nearest_neighbours_A": {"S": [2.28, 2.3, 2.41], "Mo": [2.41, 2.59, 2.79, 2.98]}, "guest_hirshfeld_moment_muB": 0.15, "guest_bader_charge_e": 0.03, "sheet_bonds_opened": ["Mo–S from 2.41 to 3.92 Å", "Mo–S from 2.40 to 4.30 Å"], "sheet_bonds_made": ["Mo–S from 3.91 to 2.52 Å", "Mo–S from 3.93 to 2.49 Å"], "largest_move_of_a_sheet_atom_A": 1.48, "cell_moment_muB": {"r²SCAN+rVV10": 0.0, "HSE06+rVV10": 2.0, "rev-vdW-DF2": 0.0, "RPBE": 0.0}, "about_the_moments": "On the finer k-mesh r²SCAN+rVV10 gives the cell 2.0 μB, so these moments, and the splitting of any levels, come partly from the coarser one.", "highest_filled_and_lowest_empty_level_from_the_upper_vacuum_eV": {"r²SCAN+rVV10": [-5.33, -5.06], "HSE06+rVV10": [-5.67, -4.89]}, "energy_of_bending_the_sheet_alone_eV": 7.06}, "path": {"about": "From above to below, in r²SCAN+rVV10, without the finer mesh. Energies count from the landing from above, and the images' include the smearing's entropy.", "steps": [{"minimum_eV": 0.0, "height_A": 2.85, "nearest_neighbours_A": {"S": [2.25, 2.25], "Mo": [2.85]}}, {"hop": "climbed", "top_eV": 5.12, "images_height_A": [2.85, 2.45, 1.55, 0.83, 0.34, -0.26, -0.98, -2.11, -2.84], "images_eV": [0.0, 0.79, 3.87, 4.62, 4.73, 5.12, 4.49, 1.97, -0.25], "images_cell_moment_muB": [0.0, 0.0, 0.0, 0.0, 0.0, 0.0, 0.0, 0.0, 0.0]}, {"minimum_eV": -0.25, "height_A": -2.84, "nearest_neighbours_A": {"S": [2.31, 2.32, 2.32], "Mo": [2.8]}}], "crosses_this_far_from_the_axis_A": 2.7, "higher_paths_tops_eV": [5.4]}, "structures": {"about": "Cartesian positions in Å, from r²SCAN+rVV10, of the guest and of 24 of the sheet's atoms about its way.", "cell": [[14.276, 8.242, 0.0], [-14.276, 8.242, 0.0], [0.0, 0.0, 17.0]], "empty": ["Mo 3.16 -1.82 -0.02", "Mo 1.52 0.88 -0.08", "S 3.10 0.01 1.53", "S 3.17 0.01 -1.58", "Mo -1.52 0.88 -0.08", "O 0.00 0.00 1.00", "S 0.00 0.00 -1.73", "S -1.55 2.68 1.53", "S -1.60 2.74 -1.58", "S 1.55 2.68 1.53", "S 1.60 2.74 -1.58", "Mo -1.57 -4.56 0.00", "S 0.00 -5.48 1.57", "S 0.00 -5.50 -1.55", "Mo -3.16 -1.82 -0.02", "S -1.54 -2.68 1.53", "S -1.57 -2.75 -1.58", "Mo 1.57 -4.56 0.00", "Mo 0.00 -1.75 -0.08", "S 1.54 -2.68 1.53", "S 1.57 -2.75 -1.58", "S -4.73 -2.73 1.56", "S -3.10 0.01 1.53", "S -3.17 0.01 -1.58"], "landing_from_above": ["Pd 0.00 -1.88 2.86", "Mo 3.18 -1.82 -0.01", "Mo 1.53 0.89 -0.07", "S 3.11 0.01 1.53", "S 3.17 0.01 -1.58", "Mo -1.53 0.89 -0.07", "O 0.00 0.05 1.03", "S 0.00 -0.04 -1.69", "S -1.56 2.69 1.52", "S -1.59 2.74 -1.59", "S 1.56 2.69 1.52", "S 1.59 2.73 -1.59", "Mo -1.58 -4.57 0.03", "S 0.00 -5.49 1.58", "S 0.00 -5.49 -1.53", "Mo -3.18 -1.82 -0.01", "S -1.67 -2.73 1.61", "S -1.56 -2.74 -1.52", "Mo 1.58 -4.57 0.03", "Mo 0.00 -1.75 0.01", "S 1.67 -2.73 1.61", "S 1.56 -2.74 -1.52", "S -4.76 -2.73 1.55", "S -3.11 0.01 1.53", "S -3.17 0.01 -1.58"], "landing_from_below": ["Pd 0.00 -1.87 -2.97", "Mo 3.17 -1.82 -0.04", "Mo 1.53 0.89 -0.09", "S 3.09 0.00 1.52", "S 3.18 0.02 -1.59", "Mo -1.53 0.89 -0.09", "O 0.00 -0.02 0.94", "S 0.00 0.13 -1.81", "S -1.55 2.67 1.53", "S -1.60 2.76 -1.58", "S 1.55 2.67 1.53", "S 1.60 2.76 -1.58", "Mo -1.58 -4.58 -0.01", "S 0.00 -5.47 1.56", "S 0.00 -5.51 -1.55", "Mo -3.17 -1.82 -0.04", "S -1.52 -2.67 1.46", "S -1.67 -2.81 -1.65", "Mo 1.58 -4.58 -0.01", "Mo 0.00 -1.75 -0.16", "S 1.52 -2.67 1.46", "S 1.67 -2.81 -1.65", "S -4.73 -2.73 1.56", "S -3.09 0.00 1.52", "S -3.18 0.02 -1.59"], "top_of_the_path": ["Pd -0.36 -2.72 -0.36", "Mo 3.44 -2.04 0.03", "Mo 1.55 1.45 -0.10", "S 2.98 -0.01 1.48", "S 3.06 -0.02 -1.50", "Mo -1.45 0.97 -0.09", "O 0.15 0.39 1.01", "S 0.13 0.35 -1.78", "S -1.53 2.75 1.51", "S -1.59 2.83 -1.58", "S 1.55 3.00 1.62", "S 1.62 3.12 -1.69", "Mo -1.85 -4.81 -0.08", "S -0.08 -5.51 1.49", "S -0.05 -5.57 -1.57", "Mo -3.23 -1.95 -0.11", "S -1.76 -2.96 1.44", "S -2.04 -3.11 -1.85", "Mo 1.63 -4.65 -0.02", "Mo 1.23 -0.93 -0.08", "S 1.64 -2.74 1.52", "S 1.70 -2.80 -1.62", "S -4.78 -2.80 1.52", "S -2.98 -0.09 1.46", "S -3.08 -0.03 -1.60"]}, "notes_on_the_results": {"doubts": ["The top is a crossing of two electronic states, and not a smooth saddle. Other functionals would put that crossing elsewhere, so their single points there are probably too low."]}, "run_times": ["relaxation with r²SCAN+rVV10 in our DFT code (3 atoms): 6 s on 8 vCPUs (AMD EPYC).", "starting structures, relaxed by the learned potential PET-MAD-S 1.6 (81 atoms): 47 s on 4 vCPUs (AMD EPYC).", "r²SCAN+rVV10 relaxations in our DFT code, with searches for lower electronic states, 14 runs (81 to 82 atoms): 110 to 246 s each on 16 vCPUs (AMD EPYC, Intel Xeon).", "a search for resting places and paths, by the learned potential PET-MAD-S 1.6 (82 atoms): 1,334 s on 8 vCPUs (AMD EPYC).", "r²SCAN+rVV10 climbing elastic band in our DFT code, with a search for lower electronic states at its top, 4 runs (82 atoms): 918 to 4,438 s each on 16 vCPUs (AMD EPYC, Intel Xeon).", "single points in our DFT code, with searches for lower electronic states, by r²SCAN+rVV10, rev-vdW-DF2, RPBE, 5 runs (1 to 82 atoms): 104 to 1,496 s each on 16 vCPUs (AMD EPYC).", "HSE06+rVV10 single point in our DFT code, started from r²SCAN+rVV10's, with searches for lower electronic states, 5 runs (1 to 82 atoms): 20 to 66 s each on one H200.", "single points in our DFT code, with searches for lower electronic states, by r²SCAN+rVV10 (81 atoms): 147 s on 16 vCPUs (AMD EPYC).", "r²SCAN+rVV10 relaxation of the solid metal in our DFT code (1 atoms): 8 s on 8 vCPUs (AMD EPYC)."]}